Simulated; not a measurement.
{"formula": "BiNiUO6", "space_group": "P-3", "property": "magnetic ground state among collinear orders", "method": {"name": "r²SCAN+U (U = 2.4 eV on Ni and 1 eV on uranium)", "program": "dft", "known_error": "On oxides and halides with a U in our tests, it told rightly whether a magnet has a net moment or is an antiferromagnet in 158 of 184, missed measured ordered moments by 0.3 μB on average, and gave an order to 10 of 11 that really have none."}, "notes": ["The moments are spins alone, and a site's is that within a sphere whose radius is about 0.4 of its atom's shortest bond.", "A label such as O1 counts that element's sites, in the structure's order.", "The values with spin–orbit coupling rest on a further run, with no atom moved and the spins started along c. All the others leave it out.", "In our tests on oxides of divalent Mn or Ni, the gap in r²SCAN with a U was mostly too narrow, by up to 1.8 eV."], "caution": "Some of these results are doubtful; see the notes after them.", "structure": {"cell": {"a": 5.322, "c": 9.733}, "sites": [["Bi", "1a", 0, 0, 0], ["Bi", "1b", 0, 0, 0.5], ["Ni", "2d", "1/3", "2/3", 0.2413], ["U", "2d", "1/3", "2/3", 0.7574], ["O", "6g", 0.0012, 0.3608, 0.6437], ["O", "6g", 0.0068, 0.3331, 0.125]], "relaxed_in": "r²SCAN+U (U = 2.4 eV on Ni and 1 eV on uranium)", "starting_structure": "a calculated one from the Alexandria database"}, "values": {"magnetic_order": "antiferromagnetic", "kind_of_order_is_decided_in_this_method": true, "net_moment_μB_per_formula_unit": 0.0, "site_moments_μB": {"Ni": [1.66, -1.66], "O1": [0.04, -0.04]}, "with_spin_orbit": {"sizes_of_spin_moments_μB": {"Ni": 1.65}}, "without_it_on_the_same_k_points": {"sizes_of_spin_moments_μB": {"Ni": 1.66}}, "list_of_orders_from_another_structure_or_filling": [{"order": "parallel spins", "energy_meV_per_magnetic_atom": 0}, {"order": "spins opposed in none of the Ni–Ni pairs at 5.31 Å and all at 5.78 Å", "energy_meV_per_magnetic_atom": 2.4}, {"order": "the ground state's order (spins opposed in none of the Ni–Ni pairs at 5.31 Å and half at 5.78 Å)", "energy_meV_per_magnetic_atom": 4.7}, {"order": "spins opposed in 2/3 of the Ni–Ni pairs at 5.31 Å and 2/3 at 5.78 Å", "energy_meV_per_magnetic_atom": 10.8}]}, "ground_state": {"method": "r²SCAN+U", "program": "dft", "energy_above_hull_meV_per_atom": 63}, "notes_on_the_results": {"notes": ["By their coarse meshes of k-points, the list's energies can be several meV off.", "The runs in the list of orders had another structure, spin state or filling of the orbitals than the ground state, so their energies don't measure the coupling of its spins.", "The crystal's relaxation began in space group P-31c with 18 atoms in the primitive cell, and didn't keep that symmetry.", "Spins are parallel out to 5.32 Å, and opposed in all of the Ni–Ni pairs at 5.61 Å and in none at 5.90 Å. The spins form (001) layers 4.7 to 5.0 Å apart, two up and two down.", "This is the lowest state found from nine collinear starts. The list's distances and energies, per Ni, are from rougher runs with fewer k-points, on the structure to which parallel spins first relaxed. With the two compared states relaxed and with the full k-points, this state lies 3.1 meV per Ni below parallel spins. The list leaves out further states, from +13.2 up.", "Parallel spins gain 143 meV per Ni on leaving the crystal's symmetry, under which the electrons share a degenerate level's orbitals equally. That comes from filling some of those orbitals rather than others, together with the distortion, and mostly from the filling if the atoms hardly move. The comparison of the orders allows for it.", "The ground state's band edges weren't searched for again with spin–orbit coupling, so its gap with that may be too wide."]}}